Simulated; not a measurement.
{"formula": "ZrTi2Co9", "space_group": "R-3m", "property": "magnetic ground state among collinear orders", "method": {"name": "r²SCAN", "program": "dft", "known_error": "On metals of V to Ni other than oxides and halides in our tests, it told rightly whether a magnet has a net moment or is an antiferromagnet in 82 of 96, made strong magnets' net moments 14% too large on average, and gave moments to 13 of 22 that have no magnetic order. Its competing phases and elements may have used any of our builds. Put on one zero, their energies agreed within 0.13 meV per atom in nine of ten, but about one magnetic run in fifty ended in another state."}, "notes": ["The moments are spins alone, and a site's is that within a sphere whose radius is about 0.4 of its atom's shortest bond.", "A label such as Co1 counts that element's sites, in the structure's order.", "Moments that are too large can reverse the polarisation's sign, as they do in iron.", "r²SCAN puts the magnetic metals Cr, Fe and Co too low in energy beside many of their compounds, so one that has been made can seem unstable, most of all where that element is among its competing phases.", "In our tests r²SCAN made most magnetic metals' net moments too large, a few by over half. A weak moment can be several times too large, and even a large one may not be real."], "caution": "Some of these results are doubtful; see the notes after them.", "structure": {"cell": {"a": 4.754, "c": 23.136}, "sites": [["Zr", "3a", 0, 0, 0], ["Ti", "6c", 0, 0, 0.1419], ["Co", "3b", 0, 0, 0.5], ["Co", "6c", 0, 0, 0.3353], ["Co", "18h", 0.1634, 0.8366, 0.2478]], "relaxed_in": "r²SCAN", "starting_structure": "a calculated one from the Alexandria database"}, "values": {"magnetic_order": "ferrimagnetic", "kind_of_order_is_decided_in_this_method": true, "net_moment_μB_per_formula_unit": 10.78, "magnetisation_T": 0.83, "site_moments_μB": {"Zr": -0.4, "Ti": -0.85, "Co1": 1.68, "Co2": 1.65, "Co3": 1.64}, "spin_polarisation_at_fermi_level_percent": -49, "list_of_orders": [{"order": "the ground state's order (spins opposed in none of the Co1–Co3 pairs at 2.34 Å, none of the Co2–Co3 pairs at 2.39 Å, none at 2.43 Å and all of the Co3–Ti pairs at 2.71 Å)", "energy_meV_per_magnetic_atom": 0}, {"order": "spins opposed in none of the Co1–Co3 pairs at 2.34 Å, none of the Co2–Co3 pairs at 2.39 Å, all at 2.43 Å and all of the Co3–Ti pairs at 2.71 Å", "energy_meV_per_magnetic_atom": 50}, {"order": "spins opposed in none of the Co1–Co3 pairs at 2.34 Å, all of the Co2–Co3 pairs at 2.39 Å, none at 2.43 Å and all of the Co3–Ti pairs at 2.71 Å", "energy_meV_per_magnetic_atom": 54}]}, "ground_state": {"method": "r²SCAN", "program": "dft", "energy_above_hull_meV_per_atom": 50}, "notes_on_the_results": {"notes": ["By their coarse meshes of k-points, the list's energies can be several meV off.", "The polarisation is averaged over about 0.1 eV, and is negative since it favours the minority spin.", "Learned potentials relaxed some other structures of this formula and put them higher, and DFT didn't calculate them, so one may still be lower.", "Spins are parallel out to 2.43 Å, and opposed in all of the Co3–Ti pairs at 2.71 Å and in none of the Co2–Co2 pairs at 2.75 Å.", "This is the lowest state found from 82 collinear starts. The list's distances and energies, per Ti or Co atom, are from rougher runs with fewer k-points, on the structure relaxed from parallel spins. Some spins of a parallel start turned over by themselves, so there is no relaxed parallel state to compare with. The list leaves out further states, from +72 up."]}}